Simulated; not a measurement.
{"formula": "K2Cu3US5", "space_group": "Cmcm", "property": "phonon spectrum", "method": {"name": "harmonic phonons by finite displacements in r²SCAN", "program": "The DFT code for the forces and phonopy 4.13 for the interpolation, with our own scripts for the force constants and sums", "known_error": "In our tests on crystals that r²SCAN makes magnetic metals, the highest optical frequency at Γ, without any longitudinal shift, was typically 4% from the measured one and at worst 19% (12 crystals), but it gave a stable ferromagnet (hcp Co) a large imaginary mode in two programs."}, "notes": ["The force constants are from frozen waves at 6 distinct wavevectors, on a superlattice that is at least 7 Å across. The softest waves were calculated again with more k-points.", "The electrons are smeared by 0.15 eV, which weakens any anomaly that comes from the Fermi surface.", "On a superlattice under 10 Å across the displacements may be off by 5% or more, since it has few of the long waves on which they rest.", "The sums over the modes are given whether or not the crystal survives to each temperature, and leave out anharmonicity, thermal expansion, the electrons' part and the spins' part.", "The k-points can move a metal's low modes far: in our tests a denser mesh raised one by half in one metal, and made a large imaginary one real in another.", "An instability that the Fermi surface causes between the calculated wavevectors could be missed, as could a weak one to a uniform strain.", "The Debye temperature is that of a Debye spectrum with the same mean frequency, and can lie far from the usual one, which rests on the sound waves.", "The dispersion's lines are in the reciprocal axes of the conventional cell, and run from Γ up to the wave that doubles the primitive cell. A point with * is interpolated, which is least sure for the lowest branches, and can make a real mode imaginary. On a superlattice under 10 Å across, a low mode with * can be off by half or more, as one was in our test of HfVGe.", "Wavevectors q are in the reciprocal axes of the conventional cell. After ≡ comes the shortest equivalent one.", "The vibrations are calculated without spin–orbit coupling, which can shift them with such heavy atoms.", "The remaining notes are on the crystal's structure and ground state.", "A partly filled 5f shell has several states in r²SCAN, and a calculation can end in one that is up to 0.1 eV per atom above the lowest, with another gap and another ranking of the magnetic orders.", "The ground state's moments on uranium are the spins alone, without the orbital moments that spin–orbit coupling brings. The real moments on uranium, and their order, may be quite different, or they may vanish.", "r²SCAN puts the filled 5f levels of uranium too high and the empty ones too low, which can close a gap.", "r²SCAN can give a metal moments that are too large, or that the real one lacks, and can choose the wrong order."], "caution": "The crystal's structure or ground state is in some doubt; see the notes after the results.", "structure": {"cell": {"a": 3.927, "b": 13.953, "c": 17.661}, "sites": [["K", "8f", 0, 0.264, 0.1322], ["Cu", "4c", 0, 0.0531, 0.25], ["Cu", "8f", 0, 0.4593, 0.6454], ["U", "4a", 0, 0, 0], ["S", "4c", 0, 0.6442, 0.25], ["S", "8f", 0, 0.0534, 0.6435], ["S", "8f", 0, 0.3751, 0.5324]], "relaxed_in": "r²SCAN", "starting_structure": "a measured one from the Crystallography Open Database"}, "values": {"has_imaginary_modes": false, "highest_frequency_cm-1": 301, "optical_frequencies_at_gamma_cm-1": [28, 30, 48, 54, 61, 67, 76, 77, 79, 82, 87, 91, 94, 95, 96, 98, 99, 101, 101, 102, 103, 107, 109, 110, 112, 114, 122, 122, 125, 130, 133, 135, 138, 213, 214, 215, 218, 220, 220, 221, 222, 226, 227, 229, 231, 232, 237, 247, 247, 249, 249, 252, 263, 265, 270, 271, 274, 281, 282, 289, 289, 294, 297], "frequencies_at_zone_boundary_cm-1": {"q = (0, 0, 1/2)": [17, 17, 19, 19, 40, 40, 58, 58, 63, 63, 80, 80, 89, 89, 90, 90, 96, 96, 99, 99, 101, 101, 102, 102, 109, 109, 112, 112, 116, 116, 124, 124, 132, 132, 136, 136, 214, 214, 215, 215, 221, 221, 221, 221, 228, 228, 231, 231, 232, 232, 247, 247, 249, 249, 257, 257, 269, 269, 272, 272, 281, 281, 291, 291, 294, 294], "q = (1, 0, 0) ≡ (0, 1, 0)": [30, 35, 44, 44, 50, 56, 58, 63, 65, 74, 75, 76, 76, 84, 89, 89, 91, 91, 92, 96, 98, 102, 103, 104, 110, 110, 111, 114, 116, 120, 126, 127, 128, 129, 134, 139, 212, 214, 216, 216, 219, 220, 221, 222, 228, 229, 230, 232, 233, 233, 244, 248, 250, 250, 253, 256, 265, 269, 272, 272, 274, 275, 294, 295, 295, 301], "q = (1, 0, 1/2) ≡ (0, 1, 1/2)": [39, 39, 42, 42, 47, 47, 62, 62, 69, 69, 74, 74, 87, 87, 88, 88, 90, 90, 95, 95, 99, 99, 100, 100, 111, 111, 112, 112, 119, 119, 126, 126, 129, 129, 136, 136, 212, 212, 216, 216, 220, 220, 221, 221, 228, 228, 232, 232, 232, 232, 246, 246, 250, 250, 255, 255, 267, 267, 272, 272, 274, 274, 295, 295, 298, 298], "q = (1/2, 1/2, 0)": [67, 70, 73, 74, 78, 78, 81, 81, 82, 83, 87, 91, 91, 94, 101, 101, 103, 106, 108, 110, 110, 113, 113, 114, 117, 119, 120, 120, 122, 123, 128, 132, 134, 138, 142, 143, 214, 215, 218, 221, 225, 225, 230, 230, 230, 235, 242, 243, 243, 247, 249, 249, 255, 262, 262, 262, 266, 267, 267, 269, 272, 274, 277, 279, 288, 290], "q = (1/2, 1/2, 1/2)": [69, 69, 73, 73, 79, 79, 80, 80, 84, 84, 88, 88, 92, 92, 100, 100, 106, 106, 109, 109, 112, 112, 113, 113, 118, 118, 121, 121, 122, 122, 130, 130, 136, 136, 142, 142, 215, 215, 220, 220, 226, 226, 227, 227, 236, 236, 239, 239, 247, 247, 249, 249, 257, 257, 263, 263, 265, 265, 269, 269, 273, 273, 278, 278, 289, 289]}, "dispersion_cm-1": {"(ζ, 0, 0)": {"ζ = 0": [0, 0, 0, 28, 30, 48, 54, 61, 67, 76, 77, 79, 82, 87, 91, 94, 95, 96, 97, 99, 101, 101, 102, 103, 107, 109, 110, 112, 115, 122, 122, 125, 130, 133, 135, 138, 213, 214, 215, 218, 220, 220, 221, 222, 226, 227, 229, 231, 232, 237, 247, 247, 249, 249, 252, 263, 265, 270, 271, 274, 281, 282, 289, 289, 294, 297], "ζ = 1/2*": [67, 70, 73, 74, 78, 79, 80, 81, 82, 84, 87, 90, 92, 94, 100, 102, 103, 106, 108, 108, 111, 113, 114, 115, 116, 117, 119, 120, 122, 126, 127, 134, 137, 139, 140, 141, 214, 215, 218, 221, 225, 225, 230, 230, 230, 235, 241, 242, 243, 247, 249, 250, 255, 261, 262, 263, 266, 267, 267, 269, 272, 274, 277, 279, 288, 290], "ζ = 1": [30, 35, 44, 44, 50, 56, 58, 63, 65, 74, 75, 76, 76, 84, 89, 89, 91, 91, 92, 96, 98, 102, 103, 104, 110, 110, 111, 114, 116, 120, 126, 127, 128, 129, 134, 139, 212, 214, 216, 216, 219, 220, 221, 222, 228, 229, 230, 232, 233, 233, 244, 248, 250, 250, 253, 256, 265, 269, 272, 272, 274, 275, 294, 295, 295, 301]}, "(0, ζ, 0)": {"ζ = 0": [0, 0, 0, 28, 30, 48, 54, 61, 67, 76, 77, 79, 82, 87, 91, 94, 95, 96, 97, 99, 101, 101, 102, 103, 107, 109, 110, 112, 115, 122, 122, 125, 130, 133, 135, 138, 213, 214, 215, 218, 220, 220, 221, 222, 226, 227, 229, 231, 232, 237, 247, 247, 249, 249, 252, 263, 265, 270, 271, 274, 281, 282, 289, 289, 294, 297], "ζ = 1/2*": [20, 24, 36, 36, 37, 49, 58, 62, 67, 76, 77, 78, 81, 82, 91, 91, 92, 94, 95, 99, 100, 101, 102, 103, 109, 109, 110, 112, 117, 118, 126, 128, 131, 131, 132, 137, 213, 214, 215, 217, 220, 221, 221, 222, 228, 228, 229, 231, 233, 235, 245, 248, 249, 250, 253, 259, 266, 269, 270, 274, 276, 277, 291, 293, 295, 299], "ζ = 1": [30, 35, 44, 44, 50, 56, 58, 63, 65, 74, 75, 76, 76, 84, 89, 89, 91, 91, 92, 96, 98, 102, 103, 104, 110, 110, 111, 114, 116, 120, 126, 127, 128, 129, 134, 139, 212, 214, 216, 216, 219, 220, 221, 222, 228, 229, 230, 232, 233, 233, 244, 248, 250, 250, 253, 256, 265, 269, 272, 272, 274, 275, 294, 295, 295, 301]}, "(0, 0, ζ)": {"ζ = 0": [0, 0, 0, 28, 30, 48, 54, 61, 67, 76, 77, 79, 82, 87, 91, 94, 95, 96, 97, 99, 101, 101, 102, 103, 107, 109, 110, 112, 115, 122, 122, 125, 130, 133, 135, 138, 213, 214, 215, 218, 220, 220, 221, 222, 226, 227, 229, 231, 232, 237, 247, 247, 249, 249, 252, 263, 265, 270, 271, 274, 281, 282, 289, 289, 294, 297], "ζ = 1/4*": [8, 10, 20, 24, 27, 51, 55, 57, 64, 70, 78, 82, 83, 89, 91, 93, 95, 96, 98, 99, 101, 101, 102, 103, 108, 110, 110, 113, 114, 120, 123, 125, 131, 133, 135, 137, 213, 214, 215, 217, 220, 220, 221, 221, 228, 228, 229, 231, 232, 235, 247, 247, 249, 249, 254, 261, 267, 270, 271, 273, 281, 281, 290, 290, 293, 296], "ζ = 1/2": [17, 17, 19, 19, 40, 40, 58, 58, 63, 63, 80, 80, 89, 89, 90, 90, 96, 96, 99, 99, 101, 101, 102, 102, 109, 109, 112, 112, 116, 116, 124, 124, 132, 132, 136, 136, 214, 214, 215, 215, 221, 221, 221, 221, 228, 228, 231, 231, 232, 232, 247, 247, 249, 249, 257, 257, 269, 269, 272, 272, 281, 281, 291, 291, 294, 294]}}, "density_of_states": {"bin_width_cm-1": 20, "percent_of_modes": [0, 1, 4, 8, 13, 16, 11, 0, 0, 0, 6, 14, 9, 12, 5, 0]}, "mean_frequency_cm-1": 166, "mean_frequency_by_element_cm-1": {"K": 111, "Cu": 115, "U": 109, "S": 231}, "debye_temperature_of_the_mean_frequency_K": 319, "widest_gap_cm-1": 69, "branch_groups": [{"branches": 36, "range_cm-1": [0, 143], "kinetic_energy_percent": {"Cu": 43, "K": 33, "U": 14}}, {"branches": 30, "range_cm-1": [212, 301], "kinetic_energy_percent": {"S": 88}}], "zero_point_energy_meV_per_atom": 30.9, "vibrational_free_energy_meV_per_atom": {"50 K": 30, "100 K": 26, "200 K": 6, "298 K": -25, "600 K": -162, "1000 K": -404}, "vibrational_entropy_J_per_K_mol_atoms": {"50 K": 4.1, "100 K": 12.3, "200 K": 25.5, "298 K": 34.6, "600 K": 51.4, "1000 K": 64.0}, "isochoric_heat_capacity_J_per_K_mol_atoms": {"50 K": 7.9, "100 K": 15.8, "200 K": 21.8, "298 K": 23.4, "600 K": 24.5, "1000 K": 24.8}, "isochoric_specific_heat_at_298_K_J_per_g_K": 0.386, "mean_on_site_force_constant_N_per_m": {"K": 30, "Cu": 61, "U": 231, "S": 107}, "rms_displacement_along_one_axis_at_298_K_Å": {"K": 0.137, "Cu": 0.122, "U": 0.085, "S": 0.1}, "rms_displacement_along_one_axis_at_0_K_Å": {"K": 0.064, "Cu": 0.052, "U": 0.03, "S": 0.052}, "rms_displacement_by_axis_at_298_K_Å": {"K": {"a": 0.132, "b": 0.128, "c": 0.151}, "Cu": {"a": 0.112, "b": 0.135, "c": 0.117}, "U": {"a": 0.074, "b": 0.097, "c": 0.082}, "S": {"a": 0.098, "b": 0.104, "c": 0.098}}}, "ground_state": {"method": "r²SCAN", "program": "dft", "energy_above_hull_meV_per_atom": 0, "magnetic_order": "antiferromagnetic", "kind_of_order_is_decided_in_this_method": false}, "notes_on_the_results": {"notes": ["The zone's boundary is listed only where a wave doubles the cell. The softest mode there has 39% of its kinetic energy on U, 26% on Cu, 24% on S and 12% on K, and moves the atoms mostly along b.", "The forces are those of its calculated antiferromagnetic order at 0 K.", "The remaining notes are on the crystal's structure and ground state.", "The magnetic order is undecided, since the lowest states are too close to rank with confidence."]}, "run_times": {"this_property": ["r²SCAN single point, 92 runs (spin-polarised): from 1.9 min (44 atoms, 48 k-points) to 94 min (88 atoms, 24 k-points) on 16 vCPUs, summing to 60 h.", "r²SCAN single point, 28 runs (88 atoms, spin-polarised): from 17 min (24 k-points) to 66 min (48 k-points) on 32 vCPUs (Intel Xeon), summing to 17 h.", "r²SCAN single point, with its SCF unconverged (88 atoms, 48 k-points, spin-polarised): 78 min on 32 vCPUs (Intel Xeon).", "phonopy, phonon spectrum and thermal properties from given force constants (22 atoms): 2 s on 4 vCPUs (AMD EPYC).", "phonopy, phonon density of states from given force constants (22 atoms): 2 s on 4 vCPUs (AMD EPYC).", "phonopy, phonon dispersion from given force constants (22 atoms): 1 s on 4 vCPUs (AMD EPYC).", "Together these used 1530 vCPU-hours."]}}